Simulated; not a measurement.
{"property": "XPS core-level shifts at a defect", "host": "monoclinic ZrO₂", "formula": "ZrO2", "space_group": "P2_1/c", "defect": "an interstitial Zr", "symbol": "Zr_i(+2)", "charge": 2, "series": ["Core-level shifts of the host's atoms around native defects in monoclinic ZrO₂"], "method": "Every value is calculated by DFT, and not measured, in the plane-wave PAW program VASP 6.6.1. The cell has 144 sites, on a lattice from r²SCAN in our DFT code, with one mean-value k-point, a cutoff of 410 eV and the PAW files O and Zr_sv. The start is the lowest state of this charge in an earlier search of many sites, shapes and spins, in r²SCAN and HSE06. Its relaxation is in the meta-GGA r²SCAN, as a closed shell. That state's bonds, charges and core levels are used to choose at most three atoms, within 5.5 Å of the defect. On that structure, r²SCAN, the screened hybrid HSE06 and the GGA PBEsol give each one's binding energy as the difference of two total energies (ΔSCF), without and with a whole core hole. Its electron leaves the cell, the valence electrons relax, and the atoms and the other core electrons are held. The hole has no spin, and there is no spin–orbit coupling. Such an energy holds a constant of the PAW file, so only its shift is given, from a reference in the same supercell. Our own code aligns each cell with the perfect one by its far atoms' core levels, and takes out the potential of a charged defect's images, as Kumagai and Oba's point charges (Phys. Rev. B 89, 195205) in the crystal's calculated static permittivity. Bader charges are from critic2, with the smooth valence density summed in the whole density's basins, so they can differ from all-electron ones. The warm-ups start from neutral atoms' density, which in a charged cell draws a harmless warning from VASP's mixer (BRMIX).", "definitions": "A positive shift is to a higher binding energy. It's that between two peaks of one sample, with one Fermi level, in the limit of few defects. A defect that moves the Fermi level also moves all the peaks together, which isn't counted. A charged defect's own potential is counted, with no screening by free carriers or by a nearby defect of the other sign. The initial-state part is from the Kohn–Sham core level in the ground state, and the screening part is the rest, which is negative where the electrons screen the hole better than at the reference. The final state is the one that an SCF with a closed shell reached, and there are no satellites, widths or intensities. Few atoms lie beside a dilute defect, so a shift doesn't show that its peak could be seen. A small v is a vacancy.", "lab_check": "This method missed its lab check, whose mark was a mean miss of 25%. On 36 shifts of a host's atom with one or two known bonds changed, r²SCAN's mean miss was 0.63 eV, or 56% of the measured shifts' mean size (59% in HSE06 and 52% in PBEsol). Of the 34 that were measured at 0.3 eV or more, it gave 33 the right sign and 1 almost no shift, but it gave the smaller shift of Si–H in silicon the wrong sign. All are lines of O, C, Si, Ge or As, so no metal's line was checked, and none was measured at a lone defect in a bulk crystal. They are of the same bond at a surface, at an interface or in a film, where its strain, screening and charge differ. Our shift was too large in 13 of the 14 where our defect was charged (mostly O–H), and too small in 15 of the 22 where it was neutral. On 6 shifts between two forms of a guest, mostly in heavily doped or implanted samples, r²SCAN's mean miss was 2.55 eV (89%), with every sign right. Most of that miss is from two shifts in SiO₂ between forms of opposite charge, which it made about 2.5 times too large.", "known_error": "In our tests in r²SCAN, a cell about twice as large moved 35 shifts at 16 charged defects by a mean 0.02 eV (1.5% of their mean size) and at most 0.08, and 12 shifts at 6 neutral ones by a mean 0.04 eV (6%) and at most 0.15, at a deep defect in silicon. A cutoff of 600 eV with harder PAW files for the light elements moved 20 shifts by a mean 0.01 eV (0.7%). Like atoms' core levels in the perfect cells differ by up to 0.04 eV, and mostly by under 0.01, so a shift of under 0.1 eV means little. Searching 47 defects again, with three times the random moves, found a state that was over 0.1 eV lower at 5 of their 154 stable charges (3%), all in oxides.", "lines": [{"line": "Zr 3d", "atom": "Zr1", "which": "part of the defect itself, on no site of Zr's own or sharing one", "neighbours_in_r²SCAN": "7 O at 2.12 to 2.48 Å and 2 Zr at 2.56 to 2.82 Å", "Bader_charge_in_r²SCAN_e": 1.97, "against": "the line of Zr in the perfect crystal", "shift_eV": {"r²SCAN": -1.82, "HSE06": -2.11, "PBEsol": -1.54}, "agreement_between_methods": "The three methods agree on the sign. They span 0.57 eV, or 31% of their mean size.", "parts_in_r²SCAN_eV": {"initial_state": -1.13, "screening": -0.69}, "alignment_and_images_included_in_r²SCAN_eV": 0.47, "reference_sites_in_r²SCAN": [{"neighbours": "7 O at 2.05 to 2.27 Å", "Bader_charge_e": 2.66}]}, {"line": "O 1s", "atom": "O2", "which": "the O whose bonds the defect changes most, or one of several such, which is on or near a site of its own, 2.1 Å from the nearest part of the defect", "neighbours_in_r²SCAN": "4 Zr at 2.12 to 2.23 Å", "Bader_charge_in_r²SCAN_e": -1.34, "against": "the line of O on the same kind of site in the perfect crystal", "shift_eV": {"r²SCAN": 0.75, "HSE06": 0.79, "PBEsol": 0.77}, "shift_from_the_mean_line_of_all_its_sites_eV": {"r²SCAN": 0.53, "HSE06": 0.54, "PBEsol": 0.55}, "agreement_between_methods": "The three methods agree on the sign. They span 0.04 eV, or 5% of their mean size.", "parts_in_r²SCAN_eV": {"initial_state": 0.87, "screening": -0.12}, "alignment_and_images_included_in_r²SCAN_eV": 0.47, "reference_sites_in_r²SCAN": [{"share": 0.5, "neighbours": "4 Zr at 2.15 to 2.27 Å", "Bader_charge_e": -1.36, "shift_from_the_mean_eV": 0.22}, {"is_this_atom's": true, "share": 0.5, "neighbours": "3 Zr at 2.05 to 2.16 Å", "Bader_charge_e": -1.3, "shift_from_the_mean_eV": -0.22}]}, {"line": "Zr 3d", "atom": "Zr17", "which": "of the Zr at and around the defect, the one with the largest positive initial-state shift, which is on or near a site of its own, 4.3 Å from the nearest part of the defect", "neighbours_in_r²SCAN": "7 O at 2.06 to 2.28 Å", "Bader_charge_in_r²SCAN_e": 2.67, "against": "the line of Zr in the perfect crystal", "note": "With the hole the lowest empty level lies only 0.18 eV in PBEsol above the highest filled one, at this k-point, and the far atoms feel only part of the charge that they do of a hole in the perfect crystal (57% in r²SCAN, 61% in HSE06 and 59% in PBEsol). So some charge may have fallen towards that hole, or another final state may lie close by, and this shift is less sure.", "shift_eV": {"r²SCAN": 0.16, "HSE06": 0.24, "PBEsol": 0.18}, "agreement_between_methods": "The three methods agree on the sign. They span 0.08 eV, or 41% of their mean size.", "parts_in_r²SCAN_eV": {"initial_state": 0.46, "screening": -0.3}, "alignment_and_images_included_in_r²SCAN_eV": 0.44, "reference_sites_in_r²SCAN": [{"neighbours": "7 O at 2.05 to 2.27 Å", "Bader_charge_e": 2.66}]}], "structure_in_r²SCAN": {"shape": "One Zr lies between the sites, with 7 O at 2.12 to 2.48 Å and 2 Zr at 2.56 to 2.82 Å.", "largest_force_eV_per_Å": 0.02, "triplet_above_the_closed_shell_at_this_structure_and_k_point_eV": 0.44, "nearest_and_most_shifted_atoms": {"columns": "atom, x, y and z (Å from the defect's middle), Bader charge (e), and initial-state shift (eV; O 1s and Zr 3d) from its own site in the perfect crystal, or for one of the defect's own atoms from its reference", "rows": ["Zr1 0.000 0.000 0.000 +1.97 -1.13", "O2 1.143 1.689 -0.566 -1.34 +0.87", "O3 0.643 -1.226 -1.610 -1.34 +0.75", "O4 0.106 -1.826 1.097 -1.32 +0.48", "O5 0.603 0.667 1.969 -1.34 +0.79", "O6 -1.726 1.216 0.497 -1.37 +0.58", "O7 -1.130 1.012 -1.952 -1.38 +0.51", "O8 -2.101 -1.303 0.185 -1.37 +0.63", "Zr9 -1.338 -0.373 2.151 +2.33 -0.59", "Zr10 2.436 0.078 -1.418 +2.51 +0.08", "Zr11 -0.697 -2.697 -0.851 +2.58 +0.13", "Zr12 -0.696 2.831 -0.804 +2.60 +0.19", "O13 2.852 -1.369 0.140 -1.36 +0.37", "Zr14 -2.975 0.066 -1.227 +2.64 +0.26", "Zr15 1.851 2.321 1.383 +2.66 +0.41", "O16 -1.800 -1.533 -2.461 -1.36 +0.20", "Zr17 1.389 0.062 4.017 +2.67 +0.46"]}, "primitive_cell_Å": ["5.1534 0.0000 -0.0098", "0.0000 5.2249 0.0000", "-0.8617 0.0000 5.2606"], "supercell_matrix": [[-1, -2, -1], [1, -2, 1], [-2, 1, 1]], "nearest_image_Å": 12.5}, "run_times": ["r²SCAN relaxation in VASP, with core levels and a triplet's single point (145 atoms): 3,796 s on 16 vCPUs (AMD EPYC).", "r²SCAN relaxation of the perfect cell in VASP, with core levels and Bader charges (144 atoms): 405 s on 16 vCPUs (AMD EPYC).", "r²SCAN single point in VASP, and its Bader charges in critic2, 2 runs (144 to 145 atoms): 188 to 312 s each on 16 vCPUs (AMD EPYC, Intel Xeon).", "r²SCAN single points without a core hole and with each, in VASP, from a semilocal warm-up, 3 runs (144 to 145 atoms): 577 to 2,301 s each on 16 vCPUs (AMD EPYC).", "HSE06 single point without a core hole, in VASP, from a semilocal warm-up, 2 runs (144 to 145 atoms): 921 to 1,351 s each on 16 vCPUs (AMD EPYC).", "HSE06 single point with a core hole, in VASP, from a semilocal warm-up, 6 runs (144 to 145 atoms): 974 to 1,271 s each on 16 vCPUs (AMD EPYC, Intel Xeon).", "PBEsol single points without a core hole and with each, in VASP, from a semilocal warm-up, 3 runs (144 to 145 atoms): 239 to 638 s each on 16 vCPUs (AMD EPYC, Intel Xeon).", "PBEsol single point without a core hole, in VASP, from a semilocal warm-up (144 atoms): 140 s on 16 vCPUs (AMD EPYC)."]}